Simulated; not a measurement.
{"formula": "Li2PaSe3", "space_group": "Immm", "property": "orbital make-up of the electronic states", "method": {"name": "r²SCAN+rVV10, with Löwdin's projections of the states", "program": "our DFT code", "known_error": "In our tests on 61 crystals, our DFT code and VASP agreed within 0.05 eV on a centre and 1 point on a share nine times in ten, but another choice of orbitals often changes a share by 10 to 60% of itself, and typically moves a centre by 0.1 eV, or by 0.3 for an early metal's d and 0.7 for a metal's p."}, "notes": ["Our DFT code projects the states on free atoms' orbitals, made orthogonal by Löwdin's method, and our own script averages over energy, so counts and shares are approximate.", "A shell's centre is the mean energy of the middle 80% of its filled states, over all its element's atoms, and its marks are the means around their 10% and 90% points. Its count includes its share of the bonds, so a formally empty shell has one too.", "Energies are from the valence-band top, and states are counted down to −12 eV, or −17 for Pa 6d and Se 4p. A shell may have gaps between its marks, so its centre is a mean and needn't be a level. Weight in a distant band can pull a mark far out, and the centre too.", "In reality the 5f states of Pa are much changed by spin–orbit coupling and by correlation, which are left out, so their figures are only a rough guide.", "The shares of the highest filled and the lowest empty state are means over any states that are degenerate with them. Those within 0.3 eV can differ, since a flatter band nearby can outweigh that state.", "The rest of the states lies in shells that aren't named, such as most elements' outer s, or in no orbital, as between the atoms. Most metals' empty p shells aren't projected on, so their neighbours' counts and shares take in part of that weight.", "The d shell of Pa is wide enough to take in part of the neighbours' states, so its weight in the filled states can be too high.", "These states are calculated without spin–orbit coupling, which would split Se 4p.", "The remaining notes are on the crystal's structure and ground state.", "Few compounds of Pa have been made, so a missing competing phase is likelier than usual.", "A partly filled 5f shell has several states in r²SCAN, and a calculation can end in one that is up to 0.1 eV per atom above the lowest, with another gap and another ranking of the magnetic orders.", "r²SCAN puts the filled 5f levels of protactinium too high and the empty ones too low, so the real gap may be much wider than r²SCAN's.", "With spin–orbit coupling a gap in r²SCAN+rVV10 is usually too narrow, so it needn't be nearer the real one than the gap without.", "r²SCAN+rVV10 can choose the wrong magnetic order, or give one to a crystal that really has none."], "caution": "The crystal's structure or ground state is in some doubt; see the notes after the results.", "structure": {"cell": {"a": 4.101, "b": 5.675, "c": 11.802}, "sites": [["Li", "4i", 0, 0, 0.3388], ["Pa", "2a", 0, 0, 0], ["Se", "2d", 0.5, 0, 0.5], ["Se", "4j", 0.5, 0, 0.1678]], "relaxed_in": "r²SCAN+rVV10", "starting_structure": "a calculated one, made by putting other elements into a structure from the Materials Project or the Crystallography Open Database and relaxing it with the learned potential PET-OMat"}, "values": {"filled_shells": {"Pa 6d": {"electrons_per_atom": 2.4, "centre_eV": null, "lower_mark_eV": null, "upper_mark_eV": -2.7}, "Pa 5f": {"electrons_per_atom": 1.8, "centre_eV": -1.08, "lower_mark_eV": -3.1, "upper_mark_eV": 0.0}, "Se 4p": {"electrons_per_atom": 4.7, "centre_eV": -3.15, "lower_mark_eV": -4.5, "upper_mark_eV": -2.0}}, "shares_within_0.3_eV_of_the_valence_band_top_percent": {"Pa 5f": 99, "Se 4p": 1, "Pa 6d": 1}, "shares_within_0.3_eV_of_the_conduction_band_bottom_percent": {"Pa 5f": 71, "Pa 6d": 20, "Se 4p": 4, "the rest": 5}, "shares_of_the_highest_filled_state_percent": {"Pa 5f": 99, "Se 4p": 1}, "shares_of_the_lowest_empty_state_percent": {"Pa 5f": 73, "Pa 6d": 20, "Se 4p": 3, "the rest": 4}}, "ground_state": {"method": "r²SCAN+rVV10", "program": "our DFT code", "energy_above_hull_meV_per_atom": 0, "magnetic_order": "antiferromagnetic"}, "notes_on_the_results": {"notes": ["Part of Pa 6d lies far down, among the s bands, which pull its lower mark down to −13.2 eV, and can pull its centre too, which comes out at −5.00 eV, so neither is given as a value.", "The remaining notes are on the crystal's structure and ground state.", "The crystal's relaxation began in space group C2/m with 6 atoms in the primitive cell, and ended within 0.03 Å of the higher symmetry of space group Immm.", "The ground state's moments on protactinium are the spins alone, without the orbital moments that spin–orbit coupling brings. The real moments on protactinium, and their order, may be quite different, or they may vanish."]}, "run_times": {"this_property": ["Our DFT code, r²SCAN+rVV10 single point with density of states (12 atoms, 5×5×5 k-mesh, 900-point k-mesh for the density of states, spin-polarised): 60 s on 16 vCPUs (AMD EPYC)."]}}